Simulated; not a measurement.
{"formula": "Mn(SO4)Cl", "space_group": "C2/c", "property": "magnetic ground state among collinear orders", "method": {"name": "r²SCAN+U (U = 1.7 eV on Mn)", "program": "dft", "known_error": "On oxides and halides with a U in our tests, it told rightly whether a magnet has a net moment or is an antiferromagnet in 158 of 184, missed measured ordered moments by 0.3 μB on average, and gave an order to 10 of 11 that really have none. Its competing phases and elements may have used any of our builds. Put on one zero, their energies agreed within 0.13 meV per atom in nine of ten, but about one magnetic run in fifty ended in another state."}, "notes": ["The moments are spins alone, and a site's is that within a sphere whose radius is about 0.4 of its atom's shortest bond.", "A label such as O1 counts that element's sites, in the structure's order.", "In our tests on oxides, the gap in r²SCAN with a U missed measured ones by 0.5 eV on average, and was about as often too wide as too narrow."], "caution": "Some of these results are doubtful; see the notes after them.", "structure": {"cell": {"a": 7.58, "b": 7.651, "c": 7.665, "beta": 116.69}, "sites": [["Mn", "4c", 0.25, 0.25, 0], ["S", "4e", 0, 0.0732, 0.25], ["Cl", "4e", 0, 0.591, 0.25], ["O", "8f", 0.0318, 0.1784, 0.1087], ["O", "8f", 0.1787, 0.0417, 0.8493]], "relaxed_in": "r²SCAN+U (U = 1.7 eV on Mn)", "starting_structure": "a calculated one, made by putting other elements into a structure from the Materials Project or the Crystallography Open Database and relaxing it with the learned potential PET-OMat"}, "values": {"magnetic_order": "antiferromagnetic", "kind_of_order_is_decided_in_this_method": true, "net_moment_μB_per_formula_unit": 0.0, "site_moments_μB": {"Mn": [3.42, -3.42], "Cl": [0.05, -0.05], "O1": 0.0}, "list_of_orders": [{"order": "the ground state's order (spins opposed in none of the Mn–Mn pairs at 4.00 Å and half at 5.39 Å)", "energy_meV_per_magnetic_atom": -1.4}, {"order": "spins opposed in none of the Mn–Mn pairs at 4.00 Å and all at 5.39 Å", "energy_meV_per_magnetic_atom": -1.0}, {"order": "parallel spins", "energy_meV_per_magnetic_atom": 0}, {"order": "spins opposed in half of the Mn–Mn pairs at 4.00 Å and all at 5.39 Å", "energy_meV_per_magnetic_atom": 1.6}, {"order": "spins opposed in all of the Mn–Mn pairs at 4.00 Å and all at 5.39 Å", "energy_meV_per_magnetic_atom": 4.0}]}, "ground_state": {"method": "r²SCAN+U", "program": "dft", "energy_above_hull_meV_per_atom": 14}, "notes_on_the_results": {"notes": ["By their coarse meshes of k-points, the list's energies can be several meV off.", "Spins are parallel out to 4.00 Å, and opposed in half of the Mn–Mn pairs at 5.39 Å and in half at 5.42 Å. The spins form alternating (1 1 −1) layers, 4.9 Å apart.", "This is the lowest state found from eight collinear starts. The list's distances and energies, per Mn, are from rougher runs with fewer k-points, on the structure relaxed from parallel spins. With the full k-points, and relaxed only where that promised a gain, this state lies 1.4 meV per Mn below parallel spins. Relaxing this order promised next to no gain, so its structure is the one to which the parallel start relaxed. The list leaves out further states, from +3.7 up.", "The electrons with a U may settle in several states, and this is the lowest that a search found in this cell."]}}